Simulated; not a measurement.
{"series": "dissociative adsorption, as the cover of the other sites changes (reaction: H₂S(g) → SH* + H*; crystal: Si; face: (001)-2×1; at neighbouring atoms of two dimers in one row (bare Si and bare Si))", "what_changes": "the cover of the other sites", "about": "These values are gathered from the members' own records, and the series may have further members that aren't given here. A pair of members is compared in the methods that have both. The methods disagree on it if two put it in opposite orders, each by more than any stated margin, and it's otherwise too close to tell if one is within that margin. Signs are counted likewise. A percentage is null where the mean size is within the margin. Agreement between methods doesn't show that they're right.", "quantities": [{"quantity": "the adsorption energy, in eV", "methods_and_checks": ["Plane-wave PAW DFT on slabs in the DFT code, with no zero-point terms. A learned potential proposed the structures, r²SCAN+rVV10 converged them, and any other method is a single point on those. This sort of step missed our check against measurements. Against 3 measured activation energies of hydrides' and HCl's sticking on Si(001) and Ge(001), with zero-point terms added and the lowest of our mechanisms for each, r²SCAN+rVV10 was off by 0.33 eV on average (98% of their mean size), and too low in each. On the same structures the error was 0.26 eV (77%) in HSE06-D3(BJ), 0.21 eV (62%) in rev-vdW-DF2, 0.19 eV (57%) in RPBE. An apparent activation energy of sticking is only a rough measure of the saddle's energy from the gas. RPBE has no dispersion term, so can put a state that dispersion binds, as it does a large adsorbed molecule, far too high. The methods' agreement is therefore also counted without it."], "members": [{"member": "H", "r²SCAN+rVV10": -0.2, "HSE06-D3(BJ)": -0.27, "rev-vdW-DF2": -0.24, "RPBE": 0.04}, {"member": "none", "r²SCAN+rVV10": -1.01, "HSE06-D3(BJ)": -1.09, "rev-vdW-DF2": -0.92, "RPBE": -0.49}], "agreement": {"margin": 0.03, "all methods but RPBE": {"on_each_member's_sign": {"agree": 2, "disagree": 0}, "on_each_pair's_order": {"agree": 1, "disagree": 0}}, "all methods": {"on_each_member's_sign": {"agree": 1, "disagree": 1}, "on_each_pair's_order": {"agree": 1, "disagree": 0}}, "HSE06-D3(BJ) against r²SCAN+rVV10": {"on_each_member's_sign": {"agree": 2, "disagree": 0}, "on_each_pair's_order": {"agree": 1, "disagree": 0}, "mean_difference": -0.075, "mean_absolute_difference_as_percent_of_the_mean_size": 12.4, "mean_absolute_difference_in_changes_between_members_as_percent_of_their_mean_size": 1.2}, "rev-vdW-DF2 against r²SCAN+rVV10": {"on_each_member's_sign": {"agree": 2, "disagree": 0}, "on_each_pair's_order": {"agree": 1, "disagree": 0}, "mean_difference": 0.025, "mean_absolute_difference_as_percent_of_the_mean_size": 10.7, "mean_absolute_difference_in_changes_between_members_as_percent_of_their_mean_size": 16.0}, "RPBE against r²SCAN+rVV10": {"on_each_member's_sign": {"agree": 1, "disagree": 1}, "on_each_pair's_order": {"agree": 1, "disagree": 0}, "mean_difference": 0.38, "mean_absolute_difference_as_percent_of_the_mean_size": 62.8, "mean_absolute_difference_in_changes_between_members_as_percent_of_their_mean_size": 34.6}}}, {"quantity": "the reaction energy, in eV", "methods_and_checks": ["Plane-wave PAW DFT on slabs in the DFT code, with no zero-point terms. A learned potential proposed the structures, r²SCAN+rVV10 converged them, and any other method is a single point on those. This sort of step missed our check against measurements. Against 3 measured activation energies of hydrides' and HCl's sticking on Si(001) and Ge(001), with zero-point terms added and the lowest of our mechanisms for each, r²SCAN+rVV10 was off by 0.33 eV on average (98% of their mean size), and too low in each. On the same structures the error was 0.26 eV (77%) in HSE06-D3(BJ), 0.21 eV (62%) in rev-vdW-DF2, 0.19 eV (57%) in RPBE. An apparent activation energy of sticking is only a rough measure of the saddle's energy from the gas. RPBE has no dispersion term, so can put a state that dispersion binds, as it does a large adsorbed molecule, far too high. The methods' agreement is therefore also counted without it."], "members": [{"member": "H", "r²SCAN+rVV10": -2.85, "HSE06-D3(BJ)": -2.89, "rev-vdW-DF2": -2.8, "RPBE": -2.42}, {"member": "none", "r²SCAN+rVV10": -2.5, "HSE06-D3(BJ)": -2.43, "rev-vdW-DF2": -2.07, "RPBE": -1.72}], "agreement": {"margin": 0.03, "all methods but RPBE": {"on_each_member's_sign": {"agree": 2, "disagree": 0}, "on_each_pair's_order": {"agree": 1, "disagree": 0}}, "all methods": {"on_each_member's_sign": {"agree": 2, "disagree": 0}, "on_each_pair's_order": {"agree": 1, "disagree": 0}}, "HSE06-D3(BJ) against r²SCAN+rVV10": {"on_each_member's_sign": {"agree": 2, "disagree": 0}, "on_each_pair's_order": {"agree": 1, "disagree": 0}, "mean_difference": 0.015, "mean_absolute_difference_as_percent_of_the_mean_size": 2.1, "mean_absolute_difference_in_changes_between_members_as_percent_of_their_mean_size": 31.4}, "rev-vdW-DF2 against r²SCAN+rVV10": {"on_each_member's_sign": {"agree": 2, "disagree": 0}, "on_each_pair's_order": {"agree": 1, "disagree": 0}, "mean_difference": 0.24, "mean_absolute_difference_as_percent_of_the_mean_size": 9.0, "mean_absolute_difference_in_changes_between_members_as_percent_of_their_mean_size": 108.6}, "RPBE against r²SCAN+rVV10": {"on_each_member's_sign": {"agree": 2, "disagree": 0}, "on_each_pair's_order": {"agree": 1, "disagree": 0}, "mean_difference": 0.605, "mean_absolute_difference_as_percent_of_the_mean_size": 22.6, "mean_absolute_difference_in_changes_between_members_as_percent_of_their_mean_size": 100.0}}}]}